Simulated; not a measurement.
{"formula": "SrCe(AsO4)2", "space_group": "I-4", "property": "spin–orbit splittings at the band edges", "method": {"name": "r²SCAN with spin–orbit coupling", "program": "dft", "known_error": "In our tests on 11 semiconductors with no atom heavier than tellurium, r²SCAN's split-off energies were typically 5% under the measured ones (in Carrier and Wei, arXiv:cond-mat/0403409), while its gaps are usually too narrow, and its spin splittings have had only one test against measurement (Sakano et al., arXiv:1205.3005)."}, "notes": ["The bands, and so the gap, were made self-consistent with spin–orbit coupling, with no atom moved.", "Coordinates of k are in the reciprocal axes of the conventional cell.", "The remaining notes are on the crystal's structure and ground state.", "The gap in r²SCAN is typically 20 to 30% too narrow, by our tests."], "structure": {"cell": {"a": 5.126, "c": 11.577}, "sites": [["Sr", "2a", 0, 0, 0], ["Ce", "2c", 0, 0.5, 0.25], ["As", "2b", 0, 0, 0.5], ["As", "2d", 0, 0.5, 0.75], ["O", "8g", 0.1257, 0.2443, 0.4178], ["O", "8g", 0.1495, 0.7458, 0.8224]], "relaxed_in": "r²SCAN", "starting_structure": "a calculated one from the Alexandria database"}, "values": {"r²SCAN_gap_without_the_coupling_eV": 1.58, "r²SCAN_gap_with_the_coupling_eV": 1.45, "valence_top_at": "zone-boundary point k = (0.5, 0.5, 0)", "conduction_bottom_at": "near k = (0.28, 0.35, 0.04)", "valence_spin_splitting_meV": 0, "valence_spin_splitting_coefficient_α_eV_Å": "under 0.05", "conduction_spin_splitting_meV": 49}, "ground_state": {"method": "r²SCAN", "program": "dft", "energy_above_hull_meV_per_atom": 0, "magnetic_order": "none"}, "notes_on_the_results": {"notes": ["Without the coupling, neither edge is a threefold level that lies clear of the other bands, so no split-off energy is given.", "Spins at the valence edge: the band's two branches lie within 1 meV of each other. Near the zone-boundary point k = (0.5, 0.5, 0) they have no splitting that is linear in k, or one with a coefficient under 0.05 eV Å. The fit gives about 0.033, which is too small to be resolved here.", "Spins at the conduction edge: the next level's spin isn't opposed to the edge's. The edge and the nearest level with an opposed spin lie 49 meV apart. The edge is a valley away from the k-points at which time reversal makes them meet, so it has no linear coefficient. Of such points the band comes nearest to the edge at the zone-boundary point k = (0.5, 0.5, 0), 19 meV higher, near which its branches part by 2αk, with α of 0.10 eV Å roughly along [3 1 0] and under 0.05 across it."]}, "run_times": {"this_property": ["r²SCAN+SOC single point with band energies (12 atoms, 75 k-points, with a search for the band edges over many further k-points): 31 s on 16 vCPUs (Intel Xeon)."]}}